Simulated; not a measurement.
{"formula": "VPd6Cu", "space_group": "P4/mmm", "property": "electric field gradients and quadrupole couplings", "method": {"name": "r²SCAN", "program": "our DFT code", "known_error": "In our tests on 74 crystals, none a known magnet or with a U, 83 quadrupole couplings lay typically 10% from the measured ones, but small ones can be far off, and in four salts with nearly degenerate d orbitals Fe's Mössbauer splittings were mostly 1.6 to 3 times too large."}, "notes": ["The gradients are for atoms at rest. Vzz is the tensor's principal value of largest size. A coupling is the size of eQVzz/h, for the isotope's tabulated quadrupole moment Q (Stone, IAEA, INDC(NDS)-0833, 2021). A site's number counts its element's sites in the structure's order.", "The gradients are those of the magnetic state, whose order, uneven filling of the orbitals or slight distortion can give a site a gradient or an asymmetry that the structure's symmetry forbids. Where it makes a site's atoms differ, the largest is given. An NQR line leaves out the hyperfine field of that order, which would split it.", "The remaining notes are on the crystal's structure and ground state.", "r²SCAN can give a metal moments that are too large, or that the real one lacks, and can choose the wrong order."], "caution": "Some of these results are doubtful; see the notes after them.", "structure": {"cell": {"a": 3.846, "c": 7.735}, "sites": [["V", "1a", 0, 0, 0], ["Pd", "1c", 0.5, 0.5, 0], ["Pd", "1d", 0.5, 0.5, 0.5], ["Pd", "4i", 0, 0.5, 0.2473], ["Cu", "1b", 0, 0, 0.5]], "relaxed_in": "r²SCAN", "starting_structure": "a calculated one from the Alexandria database"}, "values": {"sites": {"V": {"Vzz_1e21_V_per_m2": 0.66, "asymmetry": 0.0, "isotope": "51V", "quadrupole_coupling_size_MHz": 0.827, "highest_NQR_line_MHz": 0.177}, "Pd1": {"Vzz_1e21_V_per_m2": -6.91, "asymmetry": 0.0, "isotope": "105Pd", "quadrupole_coupling_size_MHz": 110, "highest_NQR_line_MHz": 33.1}, "Pd2": {"Vzz_1e21_V_per_m2": 0.43, "asymmetry": 0.0, "isotope": "105Pd", "quadrupole_coupling_size_MHz": 6.91, "highest_NQR_line_MHz": 2.07}, "Pd3": {"Vzz_1e21_V_per_m2": -3.45, "asymmetry": 0.26, "isotope": "105Pd", "quadrupole_coupling_size_MHz": 55.0, "highest_NQR_line_MHz": 16.3}, "Cu": {"Vzz_1e21_V_per_m2": 0.64, "asymmetry": 0.0, "Vzz_axis": "along c", "isotope": "63Cu", "quadrupole_coupling_size_MHz": 3.39, "highest_NQR_line_MHz": 1.69}}}, "ground_state": {"method": "r²SCAN", "program": "our DFT code", "energy_above_hull_meV_per_atom": 8, "magnetic_order": "antiferromagnetic"}, "notes_on_the_results": {"notes": ["By Löwdin's projections, Cu's d orbitals hold 9.78 electrons, and dxy + dx²−y² − (dxz + dyz)/2 − dz² is 0.00, with z along the axis of Vzz. These counts move charge from anions to cations, so they compare only between sites with like neighbours, and to about 0.03 electron. A positive imbalance makes Vzz more positive, but uneven p orbitals, which aren't counted, often outweigh it.", "The gradient at Pd1, Pd2 and Pd3 is what is left of large parts that cancel. In our repeats of gradients over 0.3 × 10²¹ V/m² that passed our other checks, our DFT code's and VASP's sizes differed by over a quarter at 3 of 36 sites of Pd and 12 of 55 of Pt.", "At V, Pd1, Pd2 and Pd3, a coarser mesh of k-points may change the gradient by up to a quarter, or by 0.04 × 10²¹ V/m² where it is small."]}, "run_times": {"this_property": ["Our DFT code, r²SCAN single point with electric field gradients, 2 runs (16 atoms, spin-polarised): 31 s (392 k-points) and 40 s (810 k-points) on 16 vCPUs (AMD EPYC).", "Our DFT code, r²SCAN single point (16 atoms, 392 k-points, spin-polarised): 36 s on 16 vCPUs (AMD EPYC).", "Together these used 29 vCPU-minutes."]}}